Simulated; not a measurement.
{"formula": "Ba3SrAm2Ir2O12", "space_group": "P-4", "property": "orbital make-up of the electronic states", "method": {"name": "r²SCAN, with Löwdin's projections of the states", "program": "our DFT code", "known_error": "In our tests on 61 crystals, our DFT code and VASP agreed within 0.05 eV on a centre and 1 point on a share nine times in ten, but another choice of orbitals often changes a share by 10 to 60% of itself, and typically moves a centre by 0.1 eV, or by 0.3 for an early metal's d and 0.7 for a metal's p."}, "notes": ["Our DFT code projects the states on free atoms' orbitals, made orthogonal by Löwdin's method, and our own script averages over energy, so counts and shares are approximate.", "A shell's centre is the mean energy of the middle 80% of its filled states, over all its element's atoms, and its marks are the means around their 10% and 90% points. Its count includes its share of the bonds, so a formally empty shell has one too.", "What a shell has below the lowest energy that is counted, as in the 2s bands of N, O and F, is left out, so its count can be short.", "Energies are from the Fermi level, and states are counted down to −12 eV, or −17 for Ba 5p. A shell may have gaps between its marks, so its centre is a mean and needn't be a level. Weight in a distant band can pull a mark far out, and the centre too.", "In reality the 5f states of Am are much changed by spin–orbit coupling and by correlation, which are left out, so their figures are only a rough guide.", "Densities of states are of both spins, and are converged to about 5%, except beside narrow peaks and in dips. Those at the Fermi level are averaged over about 0.1 eV, so beside a steep edge they take in its tail.", "The rest of the states lies in shells that aren't named, such as most elements' outer s, or in no orbital, as between the atoms. Most metals' empty p shells aren't projected on, so their neighbours' counts and shares take in part of that weight.", "The empty d shells of Ba and Sr are projected on for the shares, and not for the counts.", "The d shells of Ba, Sr and Am are wide enough to take in part of the neighbours' states, so their weight in the filled states and at the Fermi level can be too high.", "These states are calculated without spin–orbit coupling, which would split Ba 5p and Ir 5d.", "The remaining notes are on the crystal's structure and ground state.", "Nearly all the compounds of Am from which the hull is built are copies of like elements' compounds, so a missing competing phase is likelier than usual.", "A partly filled 5f shell has several states in r²SCAN, and a calculation can end in one that is up to 0.1 eV per atom above the lowest, with another gap and another ranking of the magnetic orders. In our tests against measurement, r²SCAN bound trivalent americium too weakly, by about 0.8 eV for each Am atom, and tetravalent by 0.4. So it can make americium divalent where it really isn't.", "The ground state's moments on americium are the spins alone, without the orbital moments that spin–orbit coupling brings. In trivalent americium, the usual kind, the orbital moment cancels the spin, so americium may really have no moment.", "r²SCAN puts the filled 5f levels of americium too high and the empty ones too low, which can close a gap, and then makes its magnetic order unreliable.", "Without a U, r²SCAN can turn an insulating oxide or halide with moments into a metal.", "The magnetic orders were compared without spin–orbit coupling, which is strong on Ir, and can change which is lowest.", "r²SCAN can give a metal moments that are too large, or that the real one lacks, and can choose the wrong order."], "values": {"filled_shells": {"Ba 5p": {"electrons_per_atom": 5.9, "centre_eV": -12.48, "lower_mark_eV": -12.7, "upper_mark_eV": -11.4}, "Am 6d": {"electrons_per_atom": 1.5, "centre_eV": -4.27, "lower_mark_eV": -6.6, "upper_mark_eV": -1.6}, "Am 5f": {"electrons_per_atom": 6.1, "centre_eV": -1.46, "lower_mark_eV": -3.8, "upper_mark_eV": -0.5}, "Ir 5d": {"electrons_per_atom": 6.5, "centre_eV": -4.02, "lower_mark_eV": -6.7, "upper_mark_eV": -0.6}, "O 2p": {"electrons_per_atom": 4.9, "centre_eV": -3.96, "lower_mark_eV": -6.3, "upper_mark_eV": -2.0}}, "states_at_the_fermi_level_per_eV_per_atom": 0.28, "mean_states_per_eV_per_atom_in_ranges_from_the_fermi_level": {"−1.5 to 0 eV": 0.66, "−0.3 to 0 eV": 0.31, "0 to 0.3 eV": 0.39, "0 to 1.5 eV": 0.2}, "shares_at_the_fermi_level_percent": {"Ir 5d": 36, "O 2p": 30, "Am 5f": 28, "Ba 5d": 2, "Am 6d": 1, "the rest": 3}, "states_at_the_fermi_level_per_eV_per_atom_of_its_element": {"Ba 5d": 0.032, "Sr 4d": 0.025, "Am 6d": 0.039, "Am 5f": 0.79, "Ir 5d": 1.03, "O 2p": 0.14}}, "structure": {"cell": {"a": 5.888, "c": 8.452}, "sites": [["Ba", "1a", 0, 0, 0], ["Ba", "1b", 0, 0, 0.5], ["Ba", "1c", 0.5, 0.5, 0], ["Sr", "1d", 0.5, 0.5, 0.5], ["Am", "2g", 0, 0.5, 0.2515], ["Ir", "2g", 0, 0.5, 0.7479], ["O", "2g", 0, 0.5, 0.5145], ["O", "2g", 0, 0.5, 0.9842], ["O", "4h", 0.2037, 0.23, 0.7493], ["O", "4h", 0.2753, 0.6991, 0.7423]], "relaxed_in": "r²SCAN", "starting_structure": "a guess, made by putting other elements into another crystal's structure, with its cell estimated from like compounds, by learned potentials and a fit to DFT's volumes"}, "ground_state": {"method": "r²SCAN", "program": "our DFT code", "energy_above_hull_meV_per_atom": 8, "magnetic_order": "ferrimagnetic"}, "notes_on_the_results": {"notes": ["Within 1.5 eV of the Fermi level the density of states, per eV and atom and averaged over about 0.1 eV, is highest (1.27) at −0.90 eV. It stays above half of that from −1.43 to −0.73 eV. Within 1.5 eV of the Fermi level it is lowest (0.000) at the upper end of that range.", "The remaining notes are on the crystal's structure and ground state.", "The crystal's relaxation began in space group P1 with 20 atoms in the primitive cell, and ended within 0.03 Å of the higher symmetry of space group P-4."]}, "run_times": {"this_property": ["Our DFT code, r²SCAN single point with density of states, 2 runs (20 atoms, 180 k-points, 968-point k-mesh for the density of states, spin-polarised): 23 to 28 min each on 16 vCPUs (Intel Xeon).", "Of these, the runs added for the analysis of the shells (methods run: r²SCAN) used 7.4 vCPU-hours.", "Of these, the runs added for the analysis of the Fermi level (methods run: r²SCAN) used 6.1 vCPU-hours.", "A calculation may also rest on runs that weren't added for it."]}}